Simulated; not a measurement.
{"formula": "MgCrV(PO4)2F2", "space_group": "P-1", "property": "core-level binding energy in X-ray photoemission", "of": {"line": "Mg 2p3/2"}, "method": {"name": "r²SCAN+U (U = 1 eV on Cr and 1 eV on V) without the valence electrons' spin–orbit coupling, with a core electron taken out of one atom in a supercell of 120 atoms, and the valence electrons relaxed (ΔSCF)", "program": "dft", "known_error": "We have set no line with a U against a measurement. Without one, r²SCAN's own energies in crystals with a gap were usually too high, by up to 1.3 eV for a 1s line and 3.8 for others."}, "notes": ["The spins were started in the crystal's antiferromagnetic order.", "Counted from the valence band's top, an energy tells as much of that top as of the atom's charge, and a spectrum that is counted from the Fermi level would lie higher.", "The energies are the calculation's own, with no measured line to set their scale. In the supercell, the DFT code's search for a lower state of the electrons was off. Satellites, vibrations and surfaces are left out.", "The remaining notes are on the crystal's structure and ground state.", "In our tests on oxides, the gap in r²SCAN with a U missed measured ones by 0.5 eV on average, and was about as often too wide as too narrow.", "r²SCAN+U can choose the wrong magnetic order, or give one to a crystal that really has none."], "values": {"binding_energy_from_the_valence_band_top_eV": 51.33, "counted_from": "the valence band's top"}, "structure": {"cell": {"a": 5.087, "b": 5.384, "c": 7.277, "alpha": 110.87, "beta": 108.65, "gamma": 91.8}, "sites": [["Mg", "1a", 0, 0, 0], ["Cr", "1c", 0, 0.5, 0], ["V", "1f", 0.5, 0, 0.5], ["P", "2i", 0.3834, 0.6038, 0.7453], ["O", "2i", 0.1791, 0.6812, 0.8688], ["O", "2i", 0.3095, 0.3103, 0.0897], ["O", "2i", 0.3231, 0.3014, 0.6261], ["O", "2i", 0.3466, 0.769, 0.6112], ["F", "2i", 0.1443, 0.8538, 0.2311]], "relaxed_in": "r²SCAN+U (U = 1 eV on Cr and 1 eV on V)", "starting_structure": "a calculated one from the Materials Project"}, "ground_state": {"method": "r²SCAN+U", "program": "dft", "energy_above_hull_meV_per_atom": 39, "magnetic_order": "antiferromagnetic"}, "notes_on_the_results": {"notes": ["The same calculation in plain r²SCAN gives 51.81 eV.", "The hole leaves the supercell charged. The DFT code adds 0.52 eV for its periodic images, with the electrons' permittivity of 3.2 to 3.8 that it gives in PBEsol+U."]}, "run_times": {"this_property": ["r²SCAN+U single point (30 atoms, 32 k-points, spin-polarised): 21 s on 16 vCPUs (AMD EPYC).", "PBEsol+U DFPT permittivity and Born charges with their ground state (30 atoms, 64 k-points, further k-points of its own for the field's response, spin-polarised): 2.1 min on 16 vCPUs (AMD EPYC).", "pydefect, image-charge correction: 2 s on 4 vCPUs (AMD EPYC).", "r²SCAN+U ΔSCF core-level binding energy from a ground state and a core-hole run (120 atoms, 8 k-points, spin-polarised): 14 min on 16 vCPUs (Intel Xeon).", "r²SCAN single point (30 atoms, 32 k-points, spin-polarised): 32 s on 16 vCPUs (AMD EPYC).", "r²SCAN ΔSCF core-level binding energy from a ground state and a core-hole run (120 atoms, 8 k-points, spin-polarised): 12 min on 16 vCPUs (Intel Xeon).", "Together these used 7.8 vCPU-hours."]}}